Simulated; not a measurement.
{"fragment": "Ru(C2H5)Cp(CO)2", "formula": "RuC9H10O2", "covered_by": "NH*, 12 in the cell, or 7.5 a nm²", "abbreviations": {"Cp": "cyclopentadienyl, C5H5"}, "face": "Ru(0001)", "about": "Part of a network of reactions for the thermal atomic layer deposition of Ru on itself. The slab was cut from the crystal at rev-vdW-DF2's lattice (a = 2.711, c = 4.276 Å), and is 6.4 Å thick, with its lowest 50% of atoms held. In rev-vdW-DF2's tests of this slab with Cl, CO and an adatom, a finer k-mesh than the energies' moved an energy of adsorption by up to 0.01 eV (0.5%), a wider cell (where the site was the same) by 0.01 eV (0.6%), and more held layers by 0.07 eV (3.3%), where the percentages are of those energies' mean size.", "method": "Plane-wave PAW DFT in our DFT code. rev-vdW-DF2 made the structures and vibrations, from starts that learned potentials proposed, and r²SCAN+rVV10, optB88-vdW and RPBE are single points on those structures. optB88-vdW is close kin to rev-vdW-DF2, so their agreement shows little. RPBE has no dispersion, so it binds large fragments too weakly, to the slab and to each other. A star marks what is adsorbed. Energies are electronic, with no zero-point energy unless they say so. PET-MAD ran with D3 dispersion. The slab is Ru100, with its lowest 50 atoms held, in a cell of 1.59 nm² by 27.5 Å, with a dipole correction. Its k-mesh is 2×2 shifted for structures and 3×3 shifted for energies, which are extrapolated from a Gaussian smearing of 0.2 eV. Each energy had a search for lower electronic states. rev-vdW-DF2's also tested for a magnet, and the other methods have spin only where it found one. In a bond or a structure the slab's atoms are marked (s) and the layer's (l), and z is from the slab's highest atom under the layer alone. Atoms count as bonded within 1.22 times the sum of their covalent radii plus 0.1 Å, and hollows of different stacking aren't told apart. Wavenumbers are with the slab held still, so by the reduced mass the stretch of a bond to one of its atoms is too low, by up to about half where that atom is much the lighter. The layer is held still too, so the stretch of a heavy atom's bond to one of its light atoms can be several times too low. The layer's copies are spectators, and whatever the equation names is added to them. Every structure has that same count, which stay whole on the slab but are arranged anew, and its energy is taken against the layer alone, as its own search arranged it, which needn't be the lowest way. What is added can squeeze the spectators into the rest of a small cell, which can cost more than on a wide face at this coverage. Only a metal atom that is added, bare or in a complex, may bond to spectators, and not if one of its ligands is their like. Any other bond to one counts as another species, and so as another step. Whether such a layer would form, or last at a process's temperature, isn't tested here.", "the_layer_alone_in_rev-vdW-DF2": {"copies_by_their_bonds": {"N to 3 Ru": 12}}, "known_errors": ["Against 9 binding energies of H, O and small molecules on Ru, Rh and Ir, derived from measurements, the mean absolute error was 0.33 eV (29% of the mean size) in rev-vdW-DF2, 0.49 (43%) in r²SCAN+rVV10, 0.33 (29%) in optB88-vdW and 0.29 (25%) in RPBE. In rev-vdW-DF2, all of them were too strong. RPBE's error is mostly that of NH₃ and two alkanes, which it binds too weakly or not at all. In rev-vdW-DF2, 7 differences between them of over 0.2 eV (0.61 on average) were 25% off, and 100% had the right sign. So rev-vdW-DF2 missed our pass mark (0.2 eV and 25%, with differences under 50% off and 85% right in sign). Trends between faces are barely tested. No measured case had a halogen, a precursor or a large ligand, or was on Mo or a compound.", "In all 26 whole reactions that were checked against tabulated enthalpies (of metal halides, carbonyls and RuO₄), all four methods put the way from the gaseous precursor to the film too far uphill, by a mean 1.6 to 1.9 eV a molecule (47% to 57% of the mean size). Their spread doesn't show this error, and how it's shared among the steps is unknown.", "That check is of clean faces. Among spectators only two values were checked, water's binding among O on Ru and CO's barrier to burning among O on Rh (with 0.44 of a layer, against the measured 0.5), and the mean absolute error was 0.18 eV (20% of the mean size) in rev-vdW-DF2, 0.33 (37%) in r²SCAN+rVV10, 0.18 (21%) in optB88-vdW and 0.27 (30%) in RPBE. These are too few for a pass.", "A lower arrangement may exist. A fragment that is no step's reactant has seldom had such a start.", "Of 161 random states and tops on covered faces, a search twice as long from another seed found one lower by over 0.1 eV for 29 (18%), by 1.12 eV at most, and only a higher one for 25. It found one for 1 of the 2 that had none.", "In 14 random cases with no spin in the narrower cells, VASP's r²SCAN+rVV10 gave the saddles' heights over their two ends within 0.008 eV of this program's on average (1.0% of their mean size), and 0.04 eV at worst."], "search": "The learned potential PET-MAD relaxed 56 starts, and then 64 changes to the lowest. The starts brought the free molecule down onto the layer or into a hole in it, or took its poses from the clean face, so a lower form may lie behind a barrier. Some were set aside, as it broke up (1 start). Another learned potential relaxed the lowest again. DFT relaxed 5 of the proposed structures. The given state is from one that was taken from the path of a step.", "reaction": "Ru(C2H5)Cp(CO)2(g) → Ru(C2H5)Cp(CO)2*", "its_energy_eV": {"covered": {"rev-vdW-DF2": -1.99, "r²SCAN+rVV10": -2.53, "optB88-vdW": -1.91, "RPBE": 0.93, "range": "3.46 eV, 188% of their mean size (0.62 eV without RPBE)", "signs": "differ, but only by RPBE's"}, "clean": {"rev-vdW-DF2": -2.81, "r²SCAN+rVV10": -3.31, "optB88-vdW": -2.64, "RPBE": -0.34}}, "rise_from_the_clean_face_eV": {"rev-vdW-DF2": 0.82, "r²SCAN+rVV10": 0.78, "optB88-vdW": 0.74, "RPBE": 1.27, "range": "0.53 eV, 59% of their mean size (0.08 eV without RPBE)", "signs": "agree"}, "entrance": "PET-MAD pressed the molecule through the layer onto the slab and lifted it off in several ways, and DFT relaxed only the highest point of the lowest one or two, with the height of its centre held and springs that keep its bonds from stretching far, which can raise it. A point whose layer then moved by over 0.8 Å is passed over, so the easiest way in may be lower. It lay 2.5 Å from the slab, and at -0.39 eV against the free molecule in rev-vdW-DF2. So no clear barrier over the gas was seen, but the potential may hide one further in.", "in_rev-vdW-DF2": {"bonded": "Ru to 3 Ru; C to 3 Ru; O to 1 Ru; C to 1 Ru", "bonded_on_the_clean_face": "Ru to 3 Ru; C to 3 Ru (×2); O to 1 Ru (×2)", "bonds_to_the_slab_Å": {"Ru1–Ru(s)": [2.8, 2.85, 3.01], "C19–Ru(s)": [2.1, 2.27, 2.38], "O20–Ru(s)": [2.17], "C21–Ru(s)": [1.98]}, "own_bonds_Å": {"Ru1–C2": 2.22, "C2–C5": 1.52, "Ru1–C9": 2.26, "Ru1–C11": 2.36, "C9–C11": 1.42, "Ru1–C13": 2.35, "C11–C13": 1.42, "Ru1–C15": 2.26, "C13–C15": 1.43, "Ru1–C17": 2.22, "C9–C17": 1.44, "C15–C17": 1.43, "Ru1–C19": 1.99, "C19–O20": 1.26, "Ru1–C21": 2.12, "C21–O22": 1.2}, "bader_charge_e": -0.89, "bader_charges_e": {"Ru1": 0.66, "C2": -0.13, "C5": 0.02, "C9": -0.09, "C11": -0.08, "C13": -0.11, "C15": -0.1, "C17": -0.1, "C19": 0.38, "O20": -1.09, "C21": 0.65, "O22": -1.15}, "work_function_eV": {"the_layer_alone": 3.21, "with_it": 3.29}, "wavenumbers_cm-1": "38 62 73 82 92 102 125 140 165 183 225 252 272 277 278 296 323 329 352 366 411 423 434 466 564 572 588 690 769 791 807 813 821 867 889 929 948 978 994 1008 1029 1043 1110 1151 1219 1231 1335 1342 1346 1380 1401 1406 1431 1439 1448 1663 2879 2940 2958 2991 3013 3046 3139 3150 3160 3190", "to_the_nearest_spectators_Å": ["H16–H(l) 1.89", "H14–N(l) 2.74", "O22–N(l) 2.79"], "structure_Å": "Ru1 0.00 0.00 2.38; C2 1.24 -1.63 3.24; H3 0.52 -2.20 3.85; H4 1.53 -2.26 2.40; C5 2.46 -1.23 4.06; H6 3.15 -0.59 3.49; H7 3.01 -2.13 4.37; H8 2.20 -0.70 4.98; C9 -0.68 0.15 4.53; H10 -0.52 -0.68 5.22; C11 -1.86 0.37 3.78; H12 -2.73 -0.28 3.75; C13 -1.67 1.54 2.98; H14 -2.39 1.98 2.30; C15 -0.36 2.04 3.27; H16 0.11 2.89 2.79; C17 0.26 1.20 4.24; H18 1.24 1.34 4.67; C19 1.71 0.50 1.50; O20 2.67 1.15 1.97; C21 -1.09 -1.73 1.83; O22 -1.49 -2.54 2.62; Ru(s) -1.14 -0.96 0.01; Ru(s) 1.52 -0.90 -0.05; Ru(s) 0.18 1.38 -0.11; Ru(s) 2.95 1.44 -0.17; H(l) 0.21 4.68 2.18; N(l) -2.52 4.48 1.18; N(l) -3.85 -2.59 1.14"}, "run_times": ["a search for a fragment's layers with the learned potential PET-MAD (162 atoms): 2,599 s on 16 vCPUs (AMD EPYC).", "anneals by molecular dynamics, and relaxations with a learned potential, and not DFT (124 atoms): 93 s on one shared H100.", "relaxations with a learned potential, and not DFT, 2 runs (124 to 146 atoms): 1 to 3 s each on one shared H100.", "rev-vdW-DF2 relaxation of a slab in our DFT code, 9 runs (124 to 146 atoms): 105 to 3,106 s each on 16 vCPUs (AMD EPYC, Intel Xeon).", "rev-vdW-DF2 single point on a slab in our DFT code, with a search for lower electronic states, 3 runs (124 atoms): 66 to 900 s each on 16 vCPUs (AMD EPYC).", "a search for a fragment's poses with the learned potential PET-MAD (122 atoms): 853 s on 16 vCPUs (AMD EPYC).", "a search for a fragment's poses among spectators with the learned potential PET-MAD (146 atoms): 1,532 s on 16 vCPUs (AMD EPYC).", "r²SCAN+rVV10 single point on a slab in our DFT code, with a search for lower electronic states, 3 runs (124 to 146 atoms): 358 to 865 s each on 16 vCPUs (AMD EPYC, Intel Xeon).", "optB88-vdW single point on a slab in our DFT code, with a search for lower electronic states, 3 runs (124 to 146 atoms): 111 to 180 s each on 16 vCPUs (AMD EPYC).", "RPBE single point on a slab in our DFT code, with a search for lower electronic states, 3 runs (124 to 146 atoms): 78 to 414 s each on 16 vCPUs (AMD EPYC, Intel Xeon).", "a run of our DFT code that needed more memory, 2 runs (146 atoms): 371 to 693 s each on 16 vCPUs (AMD EPYC).", "rev-vdW-DF2 single point on a slab in our DFT code, with a search for lower electronic states, 2 runs (146 atoms): 586 to 671 s each on 32 vCPUs (AMD EPYC).", "rev-vdW-DF2 force constants of an adsorbate by finite differences in our DFT code, 4 runs (146 atoms): 1,669 to 5,300 s each on 16 vCPUs (AMD EPYC, Intel Xeon).", "rev-vdW-DF2 relaxation with a molecule's height held in our DFT code, with the learned potential PET-MAD choosing the steps, 2 runs (146 atoms): 1,670 to 1,818 s each on 16 vCPUs (Intel Xeon)."]}